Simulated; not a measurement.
{"formula": "BaY2Te4", "space_group": "Pnma", "property": "point defect", "of": {"defect": "interstitial Y"}, "method": {"name": "r²SCAN+rVV10 supercell at one k-point, searched from several starting structures in PBEsol, corrected for its size, and set against HSE06's band edges", "program": "VASP 6.6.1, with our DFT code for the band edges and the permittivity, and pydefect 0.10.1 for the correction"}, "notes": ["Charges from +3 to −1 were calculated, in a supercell of 84 atoms whose images lie 13.4 Å apart. There, at one mean-value k-point, away from Γ, VASP relaxed 15 defect structures with PBEsol, and then, with r²SCAN+rVV10, the best at each charge that the defect held. A relaxation stops, often at its first step in the second functional, once it is predicted to gain under 4 meV more in the first or 8 meV in the second, and that gain is counted. One that runs out of steps may have up to 50 meV left. The size correction (after Kumagai and Oba) uses a static permittivity of 14.2 to 15.8 by axis.", "The remaining notes are on the crystal's structure and ground state.", "Without spin–orbit coupling, a narrow gap in r²SCAN+rVV10 of a compound of Sb, Te, Hg or Tl can be too wide as well as too narrow.", "With spin–orbit coupling a gap in r²SCAN+rVV10 is usually too narrow, so it needn't be nearer the real one than the gap without."], "caution": "Some of these results are doubtful; see the notes after them.", "values": {"host_band_gap_eV": 1.41, "stable_charges": null, "transition_levels": [{"charges": "+3/+2", "above_valence_band_eV": null, "below_conduction_band_eV": null}, {"charges": "+2/+1", "above_valence_band_eV": null, "below_conduction_band_eV": null}, {"charges": "+1/0", "above_valence_band_eV": null, "below_conduction_band_eV": null}], "formation_energy_with_fermi_level_at_valence_band_top_eV": {"+3": -1.41, "+2": null, "+1": 0.61, "0": null}, "formation_energy_with_fermi_level_in_mid_gap_eV": null, "growth_for_these_energies": {"favours_the_defect": "most", "chemical_potentials_from_elements_at_0_K_eV": {"Y": -0.86}, "in_equilibrium_with": ["solid BaTe from the Materials Project", "solid Y₅Te₆ from Alexandria"]}, "opposite_growth": {"chemical_potentials_from_elements_at_0_K_eV": {"Y": -4.3}, "in_equilibrium_with": ["solid BaTe₃ from the Materials Project", "solid YTe₃ from the Materials Project"], "adds_to_formation_energy_eV": 3.44}, "unpaired_electrons": {"+3": 0, "+2": 1, "+1": 2}}, "structure": {"cell": {"a": 13.708, "b": 4.458, "c": 16.193}, "sites": [["Ba", "4c", 0.2385, 0.25, 0.1695], ["Y", "4c", 0.059, 0.25, 0.3906], ["Y", "4c", 0.0815, 0.25, 0.9036], ["Te", "4c", 0.0914, 0.25, 0.5765], ["Te", "4c", 0.2956, 0.25, 0.8387], ["Te", "4c", 0.3723, 0.25, 0.5292], ["Te", "4c", 0.4726, 0.25, 0.284]], "relaxed_in": "r²SCAN+rVV10", "starting_structure": "a measured one from the Crystallography Open Database"}, "ground_state": {"method": "r²SCAN+rVV10", "program": "our DFT code", "energy_above_hull_meV_per_atom": 0, "magnetic_order": "none"}, "notes_on_the_results": {"notes": ["Aligned by the mean electrostatic potential, HSE06's valence-band top lies 0.22 eV below r²SCAN+rVV10's, and its conduction-band bottom 0.11 eV above r²SCAN+rVV10's, whose gap is 1.08 eV with the supercell's settings. These values leave out spin–orbit coupling, which narrows the ground state's gap by 0.20 eV. Unless it is said below, a deep level stays put while those edges move, so its depth changes by that edge's shift.", "The charges' crossing (+3/+1) lies 1.01 eV above the valence-band top. The level (+1/0) isn't given: a further electron may well be held like the one before it, but this method can't show how deeply. It isn't known whether the defect can turn negative.", "At a charge of +3, it has 5 Te at 2.83 to 3.05 Å and 1 Ba at 3.39 Å. At a charge of +1, with two unpaired electrons and 57% of the atoms' spin on two Y, it has 5 Te at 2.91 to 3.15 Å, 1 Ba at 3.33 Å and 1 Y at 3.52 Å. At a charge of +2 the defect has the localised electron. It is shared by two Y, which close from 3.63 to 3.50 Å and hold 37% and 18% of its orbital.", "From its element at 0 K, whatever else that would form, it costs 0.86 eV less.", "The following capture's numbers are only for information, and aren't settled, since the energy of one of its two charges isn't. At a charge of +2 the defect can capture a hole from the valence-band top, which frees 0.82 eV. The atoms then move, by 2.5 amu^½ Å in mass-weighted distance, and give 0.20 eV to phonons, so the emission peaks at 0.63 eV. Of that relaxation, 0.08 eV is the correction for the cell's size, mostly for the ions' polarisation beyond it. The motion and its forces are only those within the cell. By the forces that set off that motion, the phonons' mean energy is 19 meV, and so the Huang–Rhys factor is 10. That makes the band 0.14 eV wide at half its height in the cold, and 0.24 eV at 300 K. The two states' parabolas cross 0.50 eV up, which is the classical barrier to capture without light. Any error in HSE06's gap passes into these energies.", "These further numbers aren't settled. By r²SCAN+rVV10's own states, at +3, +2, +1, 0 and −1, without the trapped one, (+1/0) lies 0.07 eV inside the conduction band. A carrier in a wide orbital is counted from its band edge there, and moves with it from r²SCAN to HSE06. The energy of so spread an electron depends on the cell. At its one k-point, the perfect crystal's lowest empty level lies 0.26 eV above the conduction-band bottom.", "At a charge of +2 the electron is loosely trapped. In our tests such ones came out up to 1.1 eV deeper than in HSE06, so that charge's energy and levels aren't settled. That charge may be the lowest in mid-gap, so the energy there isn't settled.", "These numbers aren't settled, and are only for information. The charges that came out stable are +3, +2, +1 and 0. With the Fermi level at the valence-band top, the formation energy came out at −0.59 eV at a charge of +2 and 1.99 eV or less at 0. A bound isn't a run's energy, but that of the next charge with a weakly bound carrier added. A localised carrier's energy is from an orbital of the distorted cell without it, and moves with its band edge from r²SCAN to HSE06. Counted from the valence-band top, the runs put the level (+3/+2) at 0.82 eV and the level (+2/+1) at 1.19 eV. In mid-gap the formation energy came out at 0.70 eV.", "With the Fermi level at the valence-band top, the formation energy is 3.89 eV at a charge of −1. By these runs that charge is never stable, and in a larger cell the defect may not keep it.", "With the Fermi level less than 0.47 eV above the valence-band top its energy is below zero, so it would form until it had pushed the Fermi level back.", "Each charge's spin was chosen at a k-point that splits degenerate levels, and in PBEsol unless another came close there, so a higher one may be the true one. Only its likeliest places were calculated, so a lower one may have been missed. Only the nearest neighbours are listed, so longer bonds may be left out. Where Y has a partly filled d shell, its levels are less sure, since r²SCAN misplaces such a shell.", "The remaining notes are on the crystal's structure and ground state.", "The ground state's band edges weren't searched for again with spin–orbit coupling, so its gap with that may be too wide."], "on_the_method": {"known_error": "This sort of defect wasn't checked systematically, but donors' levels deeper than 0.1 eV were 0.4 eV from measured ones on average, and anion vacancies' 0.6 eV; formation energies were 0.5 eV off for Schottky and Frenkel pairs, nearly all in halides, and a like calculation of neutral oxygen vacancies was 0.8 eV off."}}, "run_times": {"this_property": ["Our DFT code, r²SCAN single point (28 atoms, 12 k-points): 37 s on 4 vCPUs (AMD EPYC).", "Our DFT code, r²SCAN single point (28 atoms, 60 k-points): 29 s on 16 vCPUs (AMD EPYC).", "Our DFT code, r²SCAN single point with band energies, 2 runs (28 atoms, 12 k-points): 16 s (bands at 7 k-points) and 62 s (bands at 76 k-points) on 16 vCPUs (AMD EPYC).", "Our DFT code, HSE06 single point with band energies (28 atoms, 6 k-points, bands at 2 k-points): 6.2 min on 32 vCPUs (Intel Xeon).", "Our DFT code, r²SCAN single point with band energies (28 atoms, 24 k-points, bands at 4 k-points): 62 s on 4 vCPUs (Intel Xeon Platinum 8259CL).", "Our DFT code, r²SCAN DFPT Γ-point phonons, permittivity and Born charges with their ground state (28 atoms, 24 k-points, further k-points of its own for the field's response): 13 s on one H100 GPU.", "pydefect, finite-size charge corrections, 24 runs: 2 to 7 s each on 4 vCPUs (AMD EPYC), summing to 76 s.", "Its runs, timed or not, include those on the perfect crystal, and any on an element, but not those behind its hull of competing phases."]}}